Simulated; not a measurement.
{"formula": "Ag4SeF", "space_group": "P2_1/m", "property": "electric field gradients and quadrupole couplings", "method": {"name": "r²SCAN", "program": "dft", "known_error": "In our tests on 74 crystals, 83 quadrupole couplings of various elements lay typically 10% from the measured ones, and within 25% four times in five, though small ones can be far off."}, "notes": ["The gradients are for atoms at rest. Vzz is the tensor's principal value of largest size. A site's number counts its element's sites in the structure's order."], "caution": "Some of these results are doubtful; see the notes after them.", "values": {"sites": {"Ag1": {"Vzz_1e21_V_per_m2": 7.79, "asymmetry": 0.89, "Vzz_axis": "along b"}, "Ag2": {"Vzz_1e21_V_per_m2": 8.1, "asymmetry": 0.67, "Vzz_axis": "along b"}, "Ag3": {"Vzz_1e21_V_per_m2": -3.16, "asymmetry": 0.47, "Vzz_axis": "at 88° to its shortest bond (to F)"}, "Se": {"Vzz_1e21_V_per_m2": -15.8, "asymmetry": 0.42}, "F": {"Vzz_1e21_V_per_m2": 7.26, "asymmetry": 0.23}}}, "structure": {"cell": {"a": 6.05, "b": 6.163, "c": 6.821, "beta": 116.02}, "sites": [["Ag", "2e", 0.1034, 0.25, 0.3546], ["Ag", "2e", 0.875, 0.25, 0.6342], ["Ag", "4f", 0.3199, 0.0207, 0.7636], ["Se", "2e", 0.7353, 0.25, 0.9415], ["F", "2e", 0.4643, 0.25, 0.3447]], "relaxed_in": "r²SCAN", "starting_structure": "a calculated one from the Alexandria database"}, "ground_state": {"method": "r²SCAN", "program": "dft", "energy_above_hull_meV_per_atom": 65, "magnetic_order": "none"}, "notes_on_the_results": {"notes": ["By Löwdin's projections, Ag1's d orbitals hold 9.85 electrons, and dxy + dx²−y² − (dxz + dyz)/2 − dz² is −0.03, with z along the axis of Vzz; Ag2's d orbitals hold 9.88 electrons, and dxy + dx²−y² − (dxz + dyz)/2 − dz² is −0.01, with z along the axis of Vzz; Ag3's d orbitals hold 9.87 electrons, and dxy + dx²−y² − (dxz + dyz)/2 − dz² is +0.03, with z along the axis of Vzz. These counts move charge from anions to cations, so they compare only between sites with like neighbours, and to about 0.03 electron. A positive imbalance makes Vzz more positive, but uneven p orbitals, which aren't counted, often outweigh it.", "At Se and F, a coarser mesh of k-points may change the gradient by up to a quarter, or by 0.04 × 10²¹ V/m² where it is small.", "Where the asymmetry is near 1, Vzz's sign and axis say little."]}, "run_times": {"this_property": ["r²SCAN single point with electric field gradients, 2 runs (12 atoms): 16 s (384 k-points) and 65 s (918 k-points) on 16 vCPUs (Intel Xeon).", "r²SCAN single point (12 atoms, 384 k-points): 29 s on 16 vCPUs (Intel Xeon).", "Together these used 29 vCPU-minutes."]}}